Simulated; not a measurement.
{"formula": "Pd4AgAu5", "space_group": "P4/mmm", "property": "Bader charges", "method": {"name": "r²SCAN, with Bader's analysis of the density", "program": "our DFT code", "known_error": "In our tests on over 100 crystals, our DFT code's and VASP's mean charges of an element differed by 0.01 e in the median, and by about 0.3 e at most, in perchlorates, where our DFT code's match a calculation with all the electrons."}, "notes": ["Sites are numbered by element in the order of the structure's list, and are given only where an element's atoms differ by 0.05 e or more.", "A Bader charge is not an oxidation state: in a salt it's usually smaller, and in an alloy it also counts how the atoms share the space.", "Our own script averages the atoms' charges, and gives any maximum of the density on a bond between two like atoms of a non-metal or metalloid to those atoms.", "Electrons between the atoms, as in an electride, count as an atom's unless the density has a maximum there.", "The values leave out spin–orbit coupling."], "values": {"mean_charges_e": {"Pd": 0.1, "Ag": 0.28, "Au": -0.13}, "charges_of_unlike_sites_e": {"Au1": -0.11, "Au2": -0.17, "Au3": -0.12}, "mean_basin_volumes_Å3": {"Pd": 15.1, "Ag": 15.4, "Au": 17.9}}, "structure": {"cell": {"a": 3.227, "c": 15.883}, "sites": [["Pd", "2g", 0, 0, 0.2036], ["Pd", "2g", 0, 0, 0.4013], ["Ag", "1a", 0, 0, 0], ["Au", "1d", 0.5, 0.5, 0.5], ["Au", "2h", 0.5, 0.5, 0.1053], ["Au", "2h", 0.5, 0.5, 0.3029]], "relaxed_in": "r²SCAN", "starting_structure": "a calculated one from the Alexandria database"}, "ground_state": {"method": "r²SCAN", "program": "our DFT code", "energy_above_hull_meV_per_atom": 31, "magnetic_order": "none"}, "run_times": {"this_property": ["Our DFT code, r²SCAN single point with Bader charges (10 atoms, 512 k-points): 39 s on 4 vCPUs (AMD EPYC)."]}}